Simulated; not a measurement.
{"formula": "SrY3In2", "space_group": "Pmc2_1", "property": "magnetic ground state among collinear orders", "method": {"name": "r²SCAN", "program": "dft", "known_error": "On metals with no moment on V to Ni or in an f shell in our tests, it told rightly whether a magnet has a net moment or is an antiferromagnet in 4 of 7, gave moments to 7 of 18 that have no magnetic order, and made weak magnets' moments several times too large. Its competing phases and elements may have used any of our builds. Put on one zero, their energies agreed within 0.13 meV per atom in nine of ten, but about one magnetic run in fifty ended in another state."}, "notes": ["The moments are spins alone, and a site's is that within a sphere whose radius is about 0.4 of its atom's shortest bond.", "A label such as Y1 counts that element's sites, in the structure's order.", "r²SCAN can give a metal moments that are too large, or that the real one lacks, and can choose the wrong order."], "caution": "Some of these results are doubtful; see the notes after them.", "values": {"magnetic_order": "antiferromagnetic", "kind_of_order_is_decided_in_this_method": true, "net_moment_μB_per_formula_unit": 0.0, "site_moments_μB": {"Y1": [0.12, -0.12], "Y2": [0.04, -0.04], "Y3": [0.34, -0.34], "In1": [0.04, -0.04], "In2": [0.04, -0.04]}, "list_of_orders": [{"order": "the ground state's order (spins opposed in none of the Y3–Y3 pairs at 3.51 Å, none at 5.43 Å and all at 9.51 Å)", "energy_meV_per_magnetic_atom": -9.2}, {"order": "parallel spins", "energy_meV_per_magnetic_atom": 0}, {"order": "spins opposed in half of the Y3–Y3 pairs at 3.51 Å, none at 5.43 Å and all at 9.51 Å", "energy_meV_per_magnetic_atom": 5.3}, {"order": "spins opposed in half of the Y3–Y3 pairs at 3.51 Å, none at 5.43 Å and none at 9.51 Å", "energy_meV_per_magnetic_atom": 5.5}]}, "structure": {"cell": {"a": 5.433, "b": 9.514, "c": 6.994}, "sites": [["Sr", "2a", 0, 0.0163, 0], ["Y", "2a", 0, 0.3357, 0.276], ["Y", "2b", 0.5, 0.1755, 0.7303], ["Y", "2b", 0.5, 0.487, 0.0084], ["In", "2a", 0, 0.3404, 0.7559], ["In", "2b", 0.5, 0.1706, 0.2512]], "relaxed_in": "r²SCAN", "starting_structure": "a calculated one from the Alexandria database"}, "ground_state": {"method": "r²SCAN", "program": "dft", "energy_above_hull_meV_per_atom": 56}, "notes_on_the_results": {"notes": ["By their coarse meshes of k-points, the list's energies can be several meV off.", "Spins are parallel out to 8.86 Å, and opposed in all of the Y3–Y3 pairs at 9.51 Å and in all at 9.90 Å. The spins form alternating (010) layers, 9.5 Å apart.", "This is the lowest state found from 13 collinear starts. The list's distances and energies, per magnetic atom, are from rougher runs with fewer k-points, on the structure relaxed from parallel spins. With the full k-points, and relaxed only where that promised a gain, this state lies 5.5 meV per magnetic atom below parallel spins. Relaxing this order promised next to no gain, so its structure is the one to which the parallel start relaxed. The list leaves out further states, from +6.9 up. The atoms that count as magnetic here are 1/3 of the Y."]}}